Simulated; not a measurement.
{"formula": "Li2ZrF6", "space_group": "P-31m", "property": "the electronic and static permittivities, Born charges and optical vibrations at Γ", "method": {"name": "the dielectric response, starting from the crystal as relaxed in r²SCAN0", "program": "our DFT code", "run_in": "r²SCAN0", "as_run": ["Our DFT code calculated the response to a field and the vibrations at Γ by perturbation theory in r²SCAN0, for the relaxed crystal."], "by_quantity": ["birefringence: r²SCAN0, of the electrons alone, at long wavelengths; in size", "refractive index: r²SCAN0, of the electrons alone, at long wavelengths"], "in_general": "Perturbation theory gives the electronic permittivity and, except in most magnets, the Born charges. Where it can't take the ground state's functional, another stands in. Harmonic vibrations give the ions' part. Against measurements, r²SCAN's electronic permittivity was typically 5% off (HSE06's 2%), at worst 31% high or 66% low, and the top frequency 3%. Across 120 crystals, r²SCAN's static permittivity was typically 4% off below 20, and 21% above. Our DFT code gives the electrons' response and force constants. A repeat uses VASP. Our own scripts take slopes where runs give only forces or Berry phases, impose symmetry and sum rules, find the modes, and apply Gonze and Lee's formulas."}, "notes": ["Our DFT code calculated the response to a field and the vibrations at Γ by perturbation theory in r²SCAN0, for the relaxed crystal."], "values": {"electronic_permittivity": 2.15, "static_permittivity": 8.7, "refractive_index": 1.468, "birefringence": 0.008, "lowest_optical_vibration_at_Γ_in_cm⁻¹": 169, "highest_vibration_at_Γ_without_the_longitudinal_shift_in_cm⁻¹": 594, "highest_vibration_at_Γ_with_the_longitudinal_shift_in_cm⁻¹": 650}, "structure": {"cell": {"a": 4.919, "c": 4.617}, "sites": [["Li", "2c", "1/3", "2/3", 0], ["Zr", "1b", 0, 0, 0.5], ["F", "6k", 0.3304, 0, 0.2428]], "relaxed_in": "r²SCAN0", "starting_structure": "a measured one from the Crystallography Open Database"}, "notes_on_the_results": {"notes": ["Electronic permittivity ε∞, with the ions held: 2.15 in the plane of a and b and 2.17 along c, with a mean of 2.15. Well below the gap and above the vibrations, the mean gives a refractive index of 1.468, and the birefringence is 0.008, with the higher index for a field along c.", "Born charges in e, as means over directions: Li +1.17, Zr +4.60, F −1.16 (principal values −1.91, −0.80 and −0.76).", "Static permittivity, with the ions free and the cell held: 8.10 in the plane of a and b and 10.0 along c, with a mean of 8.75. Of the 6.59 that the ions add to the mean, 1.72 comes from the vibration at 326 cm⁻¹ (kinetic energy 91% Li), 1.44 from that at 178 cm⁻¹ (76% F and 24% Zr) and 1.43 from that at 169 cm⁻¹ (70% F and 29% Zr). The polar vibrations' mean frequency, weighted by what each adds and taken over inverse squares, is 228 cm⁻¹.", "Optical vibrations at Γ, without the longitudinal shift, in cm⁻¹: 169*, 173 (×2), 178* (×2), 216, 247* (×2), 254 (×2), 278, 290, 307, 326* (×2), 352*, 397 (×2), 460* (×2), 494 (×2), 505*, 594. Those marked * are infrared-active. The lowest one's kinetic energy is 70% F and 29% Zr, and the highest one's 100% F. With the field that a long polar wave brings, the highest frequency in any direction is 650 cm⁻¹, and that vibration's kinetic energy is 58% F, 24% Zr and 17% Li."]}, "run_times": {"this_calculation": ["Our DFT code, r²SCAN0 DFPT Γ-point phonons with their ground state (9 atoms, 5×5×5 k-mesh): 6.8 min on 16 vCPUs (Intel Xeon).", "Our DFT code, r²SCAN0 single point (9 atoms, 36 k-points): 5 s on 16 vCPUs (AMD EPYC).", "Our DFT code, r²SCAN0 DFPT permittivity and Born charges with their ground state (9 atoms, 36 k-points): 46 s on 16 vCPUs (AMD EPYC).", "Together these used 2.0 vCPU-hours."]}}